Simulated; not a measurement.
{"formula": "LaPd2Sn2", "space_group": "P4/nmm", "property": "electron–phonon coupling and superconductivity", "method": {"name": "An attempt at harmonic phonons and their coupling to the electrons by linear response in PBEsol, with spin–orbit coupling", "program": "dft", "known_error": "In our tests on 11 heavy superconductors it gave 0.4 to 3.4 times the measured transition temperatures, and typically 0.8 times."}, "notes": ["The second relaxation has no spin–orbit coupling.", "It's in PBEsol since we don't run r²SCAN's linear response with spin–orbit coupling."], "caution": "The crystal's structure or ground state is in some doubt; see the notes after the results.", "values": {"electron_phonon_coupling_lambda": null, "superconducting_temperature_K": null}, "structure": {"origin_choice": 2, "cell": {"a": 4.626, "c": 10.638}, "sites": [["La", "2c", 0.25, 0.25, 0.244], ["Pd", "2a", 0.75, 0.25, 0], ["Pd", "2c", 0.25, 0.25, 0.6289], ["Sn", "2b", 0.75, 0.25, 0.5], ["Sn", "2c", 0.25, 0.25, 0.875]], "relaxed_in": "r²SCAN", "starting_structure": "a calculated one from the Open Quantum Materials Database"}, "ground_state": {"method": "r²SCAN", "program": "dft", "energy_above_hull_meV_per_atom": 0, "magnetic_order": "none"}, "notes_on_the_results": {"notes": ["No value is given. In PBEsol it has an imaginary harmonic phonon, of 1.9i meV at Γ, which is small enough to be an error of the meshes or the functional. Over the two modes of that frequency, Pd has 54% of the atoms' mean square displacement and Sn 40%. That displacement is 100% in the plane of a and b. Of the mean square motion between Pd and its nearest neighbours (Sn), nearly all is across the bonds. The interpolated phonons have a larger imaginary one, of 2.8i meV, which may be a real instability or the interpolation's fault. There were 2 runs, in which the phonons' mesh, the k-points and the Fermi surface's mesh stood for supercells of the following widths. At 13, 39 and 104 Å, a calculated phonon was imaginary, at 1.9i meV. At 17, 33 and 100 Å, the same happened. No larger mesh was tried, by our limits on a calculation's memory and time. For the linear response, the crystal was first relaxed again in PBEsol, where its volume is 2.7% smaller.", "The remaining notes are on the crystal's structure and ground state.", "Learned potentials relaxed some other structures of this formula and put them higher, and DFT didn't calculate them, so one may still be lower."]}, "run_times": {"this_property": ["PBEsol single point, 2 runs (10 atoms): 7 s (75 k-points) and 27 s (384 k-points) on 4 vCPUs (Intel Xeon).", "PBEsol relaxation (10 atoms, 192 k-points, 5 steps): 22 s on 4 vCPUs (Intel Xeon).", "PBEsol+SOC DFPT electron–phonon coupling with its ground state, Boltzmann resistivity and Eliashberg equations, completed despite an imaginary phonon, 2 runs (10 atoms): 76 min (128 k-points, 16-point q-mesh, 3,456-point fine k- and q-mesh) and 2.5 h (216 k-points, 8-point q-mesh, 4,096-point fine k- and q-mesh) on 60 vCPUs (Intel Xeon).", "Together these used 226 vCPU-hours."]}}